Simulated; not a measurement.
{"formula": "Rb3NiPu2O9", "space_group": "P-3m1", "property": "band gap", "method": {"name": "HSE06, without phonons or spin–orbit coupling", "program": "dft", "known_error": "We have no test on such magnets, and in our tests on four magnetic dioxides of actinides HSE06 missed the measured gap by 0.3 eV on average."}, "notes": ["Whether the gap is direct is judged in the zone of the magnetic cell, which is 4 times as large as the crystal's primitive cell and folds its bands.", "HSE06 can hold up moments and open a false gap in a compound that is really a metal, as many with one d electron or a mixed valence are.", "HSE06 with spin–orbit coupling isn't set up here for magnets.", "Spin–orbit coupling, which is left out, splits a partly filled f shell, and may change this gap markedly.", "The remaining notes are on the crystal's structure and ground state.", "A partly filled 5f shell has several states in r²SCAN, and a calculation can end in one that is up to 0.1 eV per atom above the lowest, with another gap and another ranking of the magnetic orders.", "r²SCAN puts the filled 5f levels of plutonium too high and the empty ones too low, so the real gap may be much wider than r²SCAN's, as it was by 1.5 to 2 eV in our tests of three dioxides.", "r²SCAN+U can choose the wrong magnetic order, or give one to a crystal that really has none."], "caution": "The crystal's structure or ground state is in some doubt; see the notes after the results.", "values": {"band_gap_eV": 0.48, "gap_type": "direct", "least_direct_gap_eV": 0.48, "band_gap_with_spin_orbit_eV": null, "sizes_of_the_largest_moments_within_atomic_spheres_μB": {"Pu": 2.36, "Ni": 1.68, "O": 0.32}}, "structure": {"cell": {"a": 5.892, "c": 7.245}, "sites": [["Rb", "1a", 0, 0, 0], ["Rb", "2d", "1/3", "2/3", 0.3396], ["Ni", "1b", 0, 0, 0.5], ["Pu", "2d", "1/3", "2/3", 0.8228], ["O", "3e", 0.5, 0, 0], ["O", "6i", 0.1717, 0.8283, 0.6715]], "relaxed_in": "r²SCAN+U (U = 2.4 eV on Ni)", "starting_structure": "a calculated one from the Alexandria database"}, "ground_state": {"method": "r²SCAN+U", "program": "dft", "energy_above_hull_meV_per_atom": 104, "band_gap_eV": 0.08, "band_gap_with_spin_orbit_eV": 0.0, "magnetic_order": "ferromagnetic"}, "notes_on_the_results": {"notes": ["Both edges belong to the majority spin.", "The remaining notes are on the crystal's structure and ground state.", "The ground state's moments on plutonium are the spins alone, without the orbital moments that spin–orbit coupling brings. The real moments on plutonium, and their order, may be quite different, or they may vanish.", "A distortion to a lower symmetry strains the crystal by up to 0.4% and shifts atoms by up to 0.09 Å, which is averaged out in the structure that is given."]}, "run_times": {"this_property": ["HSE06 single point with band energies, 3 runs (60 atoms, 5 k-points, spin-polarised): from 24 min (bands at 6 k-points) to 36 min (bands at 8 k-points) on 32 vCPUs (Intel Xeon), summing to 88 min.", "PBEsol+U single point (60 atoms, 5 k-points, spin-polarised): 3.7 min on 16 vCPUs (Intel Xeon).", "PBEsol+U single point, 4 runs (60 atoms, 5 k-points, spin-polarised): 2.8 to 7.1 min each on 4 vCPUs (Intel Xeon), summing to 17 min.", "PBEsol+U search for the lowest filling of the orbitals (60 atoms, 5 k-points, spin-polarised, light settings): 6.9 min on 16 vCPUs (AMD EPYC).", "PBEsol+U single point, with its SCF unconverged (60 atoms, 5 k-points, spin-polarised): 10 min on 4 vCPUs (Intel Xeon).", "HSE06 single point with band energies, with its SCF unconverged (60 atoms, 5 k-points, bands at 6 k-points, spin-polarised): 6.6 min on 32 vCPUs (Intel Xeon).", "Together these used 55 vCPU-hours."]}}